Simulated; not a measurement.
{"formula": "Na5AuO4", "space_group": "C2/m", "property": "band gap", "method": {"name": "HSE06, without phonons or spin–orbit coupling, but for the values that name the coupling", "program": "dft", "known_error": "In our one test on a compound with trivalent Cu, Ag or Au, the mixed-valent AgO, HSE06's gap was a few tenths of an eV narrower than the measured one, though it often overstates other metals' gaps between d levels."}, "notes": ["If this gap lies between the filled and the empty d levels of Au, excitations within that shell can absorb light far below it.", "The change that spin–orbit coupling makes to the gap is from HSE06 made self-consistent with it.", "Coordinates of k are in the reciprocal axes of the conventional cell."], "structure": {"cell": {"a": 5.478, "b": 10.196, "c": 5.494, "beta": 108.58}, "sites": [["Na", "2a", 0, 0, 0], ["Na", "4g", 0, 0.2961, 0], ["Na", "4h", 0, 0.1888, 0.5], ["Au", "2d", 0, 0.5, 0.5], ["O", "8j", 0.2225, 0.3601, 0.7329]], "relaxed_in": "r²SCAN", "starting_structure": "a calculated one, made by putting other elements into a structure from the Materials Project or the Crystallography Open Database and relaxing it with the learned potential PET-OMat"}, "values": {"band_gap_eV": 3.34, "gap_type": "indirect", "valence_top_at": "zone-boundary point k = (0, 1, 0.5)", "conduction_bottom_at": "Γ", "least_direct_gap_eV": 3.46, "least_direct_gap_at": "zone-boundary point k = (0, 1, 0.5)", "band_gap_with_spin_orbit_eV": 3.3, "least_direct_gap_with_spin_orbit_eV": 3.48}, "ground_state": {"method": "r²SCAN", "program": "dft", "energy_above_hull_meV_per_atom": 0, "band_gap_eV": 2.18, "band_gap_with_spin_orbit_eV": 2.19, "magnetic_order": "none"}, "notes_on_the_results": {"notes": ["In hindsight, the test on AgO probably shows no error of HSE06's."]}, "run_times": {"this_property": ["HSE06 single point with band energies, 2 runs (10 atoms): 4 s (3×3×3 k-mesh, bands at 1 k-point) and 16 s (80 k-points, bands at 3 k-points) on 16 vCPUs (AMD EPYC).", "HSE06+SOC single point with band energies (10 atoms, 3×3×3 k-mesh, bands at 1 k-point): 27 s on 16 vCPUs (AMD EPYC).", "Together these used 13 vCPU-minutes."]}}